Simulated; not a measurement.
{"series": "Mo adatoms on faces of Fe", "what_changes": "the face", "about": "These values are gathered from the members' own records, and the series may have further members that aren't given here. A pair of members is compared in the methods that have both. The methods disagree on it if two put it in opposite orders, each by more than any stated margin, and it's otherwise too close to tell if one is within that margin. Signs are counted likewise. A percentage is null where the mean size is within the margin. Agreement between methods doesn't show that they're right.", "quantities": [{"quantity": "barrier for hopping, in the easiest direction, in eV", "methods_and_checks": ["Plane-wave PAW in the DFT code. Sites and paths were searched on a learned potential that was corrected to each member's first method, and were converged in every semilocal one, while any hybrid's values are single points. A barrier for hopping is the highest saddle on the lowest route that was found from the adatom's lowest site to a copy of it, less that site's energy. On flat faces, mostly of metals, r²SCAN+rVV10's barriers have a median error of 26% against 87 measurements, which misses our mark of 20%."], "members": [{"member": "Fe(100)", "RPBE": 0.24, "r²SCAN+rVV10": 0.404}, {"member": "Fe(110)", "note": "Its own record lists a doubt.", "RPBE": 0.201, "r²SCAN+rVV10": 0.238}], "agreement": {"margin": 0.02, "r²SCAN+rVV10 against RPBE": {"on_each_member's_sign": {"agree": 2, "disagree": 0}, "on_each_pair's_order": {"agree": 1, "disagree": 0}, "mean_difference": 0.101, "mean_absolute_difference_as_percent_of_the_mean_size": 45.6, "mean_absolute_difference_in_changes_between_members_as_percent_of_their_mean_size": 325.6}}}, {"quantity": "adsorption energy, in eV", "methods_and_checks": ["Plane-wave PAW in the DFT code. Sites and paths were searched on a learned potential that was corrected to each member's first method, and were converged in every semilocal one, while any hybrid's values are single points. An adsorption energy is from the clean slab and the free atom, and is negative where the atom binds. Against 26 measured adsorption energies of metal atoms, nearly all on metals, r²SCAN+rVV10's median error is 26% (0.53 eV; always guessing the measured median gives 15%), and it binds too strongly in 21. That misses our mark of 10%."], "members": [{"member": "Fe(100)", "RPBE": -3.968, "r²SCAN+rVV10": -3.667}, {"member": "Fe(110)", "note": "Its own record lists a doubt.", "RPBE": -4.561, "r²SCAN+rVV10": -4.494}], "agreement": {"margin": 0.02, "r²SCAN+rVV10 against RPBE": {"on_each_member's_sign": {"agree": 2, "disagree": 0}, "on_each_pair's_order": {"agree": 1, "disagree": 0}, "mean_difference": 0.184, "mean_absolute_difference_as_percent_of_the_mean_size": 4.3, "mean_absolute_difference_in_changes_between_members_as_percent_of_their_mean_size": 39.5}}}]}